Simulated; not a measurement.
{"formula": "Ag3NbTe4", "space_group": "P-43m", "property": "lattice thermal conductivity", "of": {"temperature_K": 600}, "method": {"name": "the phonons' Boltzmann equation with three-phonon, four-phonon and isotope scattering, and wave-like tunnelling between branches, on forces from r²SCAN+rVV10", "program": "The DFT code, phono3py 4.13 and FourPhonon 1.3, with our own scripts for the force constants", "known_error": "In our test of r²SCAN near 300 K on 7 crystals with such strongly damped phonons, it was typically a factor of 1.4 from the measured value, and mostly too low."}, "notes": ["The crystal is taken as perfectly ordered, and any mixing of its elements on one kind of site, as in a solid solution, would usually lower the conductivity, and greatly if their masses differ widely.", "The conductivity is a mean over directions, for the perfect lattice as it is at 0 K, whether or not that survives to this temperature.", "The force constants were fitted to the forces in 78 randomly displaced supercells, with Born charges found by perturbation theory with r²SCAN.", "The strongest bonds set the cubic forces' share, which says little of a loosely held atom.", "The carriers' medians are weighted by the heat that each mode carries, and that of the free path needn't be the product of the other two. These medians follow whichever modes still carry the heat, so more scattering can raise them.", "Branches are counted from the lowest at each wavevector.", "The phonons' mesh has 1,331 wavevectors, and a listed mode's share of the heat is that of all its equivalent wavevectors together. The modes nearest Γ also stand for the longer waves that the mesh misses, so their shares, and those of the lowest frequencies, depend on the mesh. The four-phonon rates are sampled at random, so the lifetime and share of a mode that is scattered mostly that way can be far off.", "Tunnelling between branches is in the conductivity, and is left out of the shares of the heat and of the medians.", "Wavevectors q are in the reciprocal axes of the conventional cell.", "The values leave out spin–orbit coupling.", "The remaining notes are on the crystal's structure and ground state.", "r²SCAN+rVV10 puts Cu's and Ag's filled d levels too high, so such a compound's gap is typically 0.6 to 1.1 eV too narrow, and can close."], "caution": "Some of these results are doubtful; see the notes after them.", "values": {"conductivity_W_per_m_K": 1.1, "isotopically_pure_conductivity_W_per_m_K": 1.1, "conductivity_in_100_nm_grains_W_per_m_K": 0.72, "frequency_below_which_heat_is_carried_in_100_nm_grains_cm-1": {"50%": 23, "90%": 49}, "percent_of_heat_by_the_lowest_three_branches_in_100_nm_grains": 76, "lattice_thermal_diffusivity_mm2_per_s": 0.88, "isochoric_heat_capacity_MJ_per_m3_K": 1.29, "heat_carriers": {"median_free_path_nm": 44, "median_speed_km_per_s": 1.1, "median_lifetime_ps": 33, "percent_of_heat_capacity_that_carries_half_the_heat": 0.63}, "frequency_below_which_heat_is_carried_cm-1": {"50%": 17, "90%": 46}, "percent_of_heat_by_frequency_cm-1": {"0 to 10": 20, "10 to 20": 37, "20 to 30": 24, "30 to 40": 5, "40 to 50": 8, "50 to 60": 1, "over 60": 5}, "percent_of_heat_by_branch": {"1": 30, "2": 30, "3": 25, "4": 2, "5": 3, "6": 5, "7 to 24": 5}, "modes_that_carry_the_most_heat": [{"branch": 1, "at": "q = (1/11, 0, 0)", "equivalent_wavevectors": 6, "frequency_cm-1": 6, "speed_km_per_s": 1.1, "lifetime_ps": 420, "percent_of_heat": 6.9}, {"branch": 2, "at": "q = (1/11, 0, 0)", "equivalent_wavevectors": 6, "frequency_cm-1": 6, "speed_km_per_s": 1.1, "lifetime_ps": 420, "percent_of_heat": 6.9}, {"branch": 3, "at": "q = (1/11, 1/11, 0)", "equivalent_wavevectors": 12, "frequency_cm-1": 16, "speed_km_per_s": 2.3, "lifetime_ps": 57, "percent_of_heat": 6.5}, {"branch": 1, "at": "q = (1/11, 1/11, 0)", "equivalent_wavevectors": 12, "frequency_cm-1": 8, "speed_km_per_s": 1.2, "lifetime_ps": 190, "percent_of_heat": 6.0}, {"branch": 3, "at": "q = (1/11, 0, 0)", "equivalent_wavevectors": 6, "frequency_cm-1": 13, "speed_km_per_s": 2.6, "lifetime_ps": 63, "percent_of_heat": 5.5}, {"branch": 1, "at": "q = (2/11, 1/11, 0)", "equivalent_wavevectors": 24, "frequency_cm-1": 12, "speed_km_per_s": 1.1, "lifetime_ps": 76, "percent_of_heat": 2.9}, {"branch": 2, "at": "q = (2/11, 1/11, 0)", "equivalent_wavevectors": 24, "frequency_cm-1": 15, "speed_km_per_s": 1.5, "lifetime_ps": 35, "percent_of_heat": 2.9}, {"branch": 3, "at": "q = (2/11, 1/11, 0)", "equivalent_wavevectors": 24, "frequency_cm-1": 26, "speed_km_per_s": 2.2, "lifetime_ps": 16, "percent_of_heat": 2.6}], "heat_capacity_weighted_anharmonic_linewidth_percent_of_frequency": 6.0, "that_linewidth_without_four_phonon_scattering_percent": 3.1, "cubic_forces_at_classical_thermal_displacements_percent_of_harmonic": 29, "four_phonon_percent_of_heat_carrying_phonons_scattering": 42, "tunnelling_percent_of_conductivity": 7}, "structure": {"cell": {"a": 6.336}, "sites": [["Ag", "3c", 0, 0.5, 0.5], ["Nb", "1b", 0.5, 0.5, 0.5], ["Te", "4e", 0.2533, 0.2533, 0.2533]], "relaxed_in": "r²SCAN+rVV10", "starting_structure": "a calculated one, made by putting other elements into a structure from the Materials Project or the Crystallography Open Database and relaxing it with the learned potential PET-OMat"}, "ground_state": {"method": "r²SCAN+rVV10", "program": "dft", "energy_above_hull_meV_per_atom": 9, "magnetic_order": "none"}, "notes_on_the_results": {"notes": ["The conductivity would be 84% higher without four-phonon scattering, and 1% lower in the relaxation-time approximation. The rise without four-phonon scattering is more than those collisions' share suggests, partly since it rests on modes with little other scattering, which are sampled coarsely.", "Our own correction for the longest sound waves, which phono3py's mesh samples poorly, gives 14% of the conductivity.", "The grains' walls are taken to scatter every phonon. The conductivity in grains includes 0.08 W/(m K) of tunnelling, which was calculated again with the walls' scattering added to the modes' widths.", "Tunnelling isn't calculated again for the mean values without four-phonon scattering and with one isotope of each element, but is held at 0.08 W/(m K).", "By the fitted force constants, the lowest optical mode at Γ is 36 cm⁻¹, with 56% of its kinetic energy on Ag and 44% on Te; and the lowest mode of the waves that double the cell, at X, is 19 cm⁻¹, moving the atoms mostly across the wavevector, with 54% of its kinetic energy on Te and 38% on Ag. Under 40 cm⁻¹ the fit can be off by tens of cm⁻¹, and can hide a weak instability. A mode can be low because its atoms are heavy, so these shares needn't show which atom is held most loosely.", "At 600 K its phonons are strongly damped. Heat then also shifts their frequencies, which is left out, and can change the value by a third or more.", "A separate calculation of its harmonic spectrum, by frozen waves, found no imaginary mode at its own wavevectors."]}, "run_times": {"this_property": ["Drawing of randomly displaced supercells: 1 s on 4 vCPUs (AMD EPYC).", "r²SCAN+rVV10 single point, 70 runs: from 9 s (32 atoms, 6 k-points) to 27 s (40 atoms, 18 k-points) on 16 vCPUs (AMD EPYC), summing to 16 min.", "r²SCAN+rVV10 single point, 12 runs (24 atoms): from 15 s to 25 s (both of those: 2×2×2 k-mesh) on 4 vCPUs (AMD EPYC), summing to 3.9 min.", "r²SCAN DFPT permittivity and Born charges with their ground state (8 atoms, 54 k-points, further k-points of its own for the field's response): 31 s on 4 vCPUs (AMD EPYC).", "phono3py and FourPhonon, phonon Boltzmann transport with three-phonon scattering and randomly sampled four-phonon processes, after a fit of force constants to given forces (8 atoms, 1,331 three-phonon q-points): 58 s on 16 vCPUs (AMD EPYC).", "Together these used 4.8 vCPU-hours."]}}